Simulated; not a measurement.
{"formula": "Zr2Nb4Au3C3", "space_group": "C2/c", "property": "Bader charges", "method": {"name": "r²SCAN, with Bader's analysis of the density", "program": "our DFT code", "known_error": "In our tests on over 100 crystals, our DFT code's and VASP's mean charges of an element differed by 0.01 e in the median, and by about 0.3 e at most, in perchlorates, where our DFT code's match a calculation with all the electrons."}, "notes": ["A Bader charge is not an oxidation state: in a salt it's usually smaller, and in an alloy it also counts how the atoms share the space.", "Our own script averages the atoms' charges, and gives any maximum of the density on a bond between two like atoms of a non-metal or metalloid to those atoms.", "Electrons between the atoms, as in an electride, count as an atom's unless the density has a maximum there.", "The values leave out spin–orbit coupling."], "structure": {"cell": {"a": 9.696, "b": 5.59, "c": 14.167, "beta": 103.36}, "sites": [["Zr", "8f", 0.0449, 0.0805, 0.8951], ["Nb", "8f", 0.1101, 0.41, 0.0808], ["Nb", "8f", 0.2261, 0.4199, 0.4192], ["Au", "4e", 0, 0.5148, 0.25], ["Au", "8f", 0.2008, 0.1168, 0.2516], ["C", "4c", 0.25, 0.25, 0], ["C", "8f", 0.0833, 0.2491, 0.4999]], "relaxed_in": "r²SCAN", "starting_structure": "a calculated one from the Open Quantum Materials Database"}, "values": {"mean_charges_e": {"Zr": 1.8, "Nb": 1.45, "Au": -1.17, "C": -1.97}, "mean_basin_volumes_Å3": {"Zr": 13.4, "Nb": 13.1, "Au": 23.6, "C": 12.3}}, "ground_state": {"method": "r²SCAN", "program": "our DFT code", "energy_above_hull_meV_per_atom": 62, "magnetic_order": "none"}, "run_times": {"this_property": ["Our DFT code, r²SCAN single point with Bader charges (24 atoms, 243 k-points): 21 s on 16 vCPUs (AMD EPYC)."]}}